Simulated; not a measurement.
{"formula": "LiAsF6", "space_group": "R-3", "property": "band gap", "method": {"name": "HSE06, without phonons or spin–orbit coupling, but for the values that name the coupling", "program": "dft"}, "notes": ["Coordinates of k are in the reciprocal axes of the conventional cell."], "structure": {"cell": {"a": 4.943, "c": 13.069}, "sites": [["Li", "3a", 0, 0, 0], ["As", "3b", 0, 0, 0.5], ["F", "18f", 0.0289, 0.4009, 0.2435]], "relaxed_in": "r²SCAN", "starting_structure": "a calculated one from the Materials Project"}, "values": {"band_gap_eV": 8.38, "gap_type": "indirect, but nearly direct", "valence_top_at": "zone-boundary point k = (0, 0.5, 1)", "conduction_bottom_at": "Γ", "least_direct_gap_eV": 8.39, "least_direct_gap_at": "Γ", "band_gap_with_spin_orbit_eV": 8.38}, "ground_state": {"method": "r²SCAN", "program": "dft", "energy_above_hull_meV_per_atom": 0, "band_gap_eV": 6.73, "magnetic_order": "none"}, "notes_on_the_results": {"notes": ["Spin–orbit coupling doesn't change the gap in r²SCAN on this structure, and so is taken not to change HSE06's."], "on_the_method": {"known_error": "In our tests on 19 halides to which it gave over 6 eV, HSE06 was 2 eV narrower than the measured gap on average."}}, "run_times": {"this_property": ["HSE06 single point with band energies (8 atoms, 4×4×4 k-mesh, bands at 2 k-points): 8 s on 16 vCPUs (AMD EPYC).", "r²SCAN+SOC single point with band energies (8 atoms, 100 k-points, with a search for the band edges over many further k-points): 6 s on 16 vCPUs (AMD EPYC).", "Together these used 3.7 vCPU-minutes.", "Of these, the runs added for a study of the band edges with spin–orbit coupling (methods run: r²SCAN+SOC) used 96 vCPU-seconds.", "A calculation may also rest on runs that weren't added for it."]}}